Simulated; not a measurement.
{"formula": "BaSrNi", "space_group": "C2/m", "property": "plasma frequency and Fermi velocity", "method": {"name": "r²SCAN+rVV10", "program": "The DFT code and BoltzTraP2 26.3.1", "known_error": "In our tests on 28 metals, its plasma frequencies missed the measured ones by 13% in the median and were mostly too high, most of all in the magnets Fe and FeSn, at 1.7 and 2.6 times the measured."}, "notes": ["BoltzTraP2 interpolated the bands from 7280 irreducible k-points. The sums over the Fermi surface are at 300 K, without spin–orbit coupling. The plasma frequency is Drude's, unscreened. All electrons are taken to have one mean free path λ, which isn't calculated. Correlations that make electrons heavier are left out.", "These are the figures of the magnetic order that is given, and can change much with that order.", "The remaining notes are on the crystal's structure and ground state.", "r²SCAN+rVV10 can give a metal moments that are too large, or that the real one lacks, and can choose the wrong order."], "structure": {"cell": {"a": 16.101, "b": 4.235, "c": 7.158, "beta": 101.84}, "sites": [["Ba", "4i", 0.0908, 0, 0.2782], ["Sr", "4i", 0.3342, 0, 0.2146], ["Ni", "4i", 0.255, 0, 0.5612]], "relaxed_in": "r²SCAN+rVV10", "starting_structure": "a calculated one from the Alexandria database"}, "values": {"plasma_frequency_eV": 1.13, "rms_fermi_velocity_1e5_m_per_s": 1.68, "resistivity_times_mean_free_path_1e-16_ohm_m2": 74.8, "lowest_plasma_frequency_eV": 0.94, "highest_plasma_frequency_eV": 1.3, "resistivity_times_mean_free_path_along_best_axis_1e-16_ohm_m2": 63.8, "resistivity_times_mean_free_path_along_worst_axis_1e-16_ohm_m2": 102}, "ground_state": {"method": "r²SCAN+rVV10", "program": "dft", "energy_above_hull_meV_per_atom": 44, "magnetic_order": "antiferromagnetic"}, "notes_on_the_results": {"notes": ["The plasma frequency is 1.30 eV at 20° from [10−1], 1.14 along b and 0.94 at 22° from [101], with a root mean square of 1.13. On their own k-mesh, these sums have 0.69 states per eV and atom at the Fermi level.", "The resistivity times λ is 63.8 × 10⁻¹⁶ Ω m² along b, 68.5 at 12° from [10−1] and 102 at 31° from [101], with a harmonic mean of 74.8."]}, "run_times": {"this_property": ["r²SCAN+rVV10 single point with band energies, 26 runs (12 atoms, 196 k-points, spin-polarised): from 76 s (bands at 326 k-points) to 4.0 min (bands at 606 k-points) on 16 vCPUs (AMD EPYC), summing to 61 min.", "BoltzTraP2, band interpolation and Boltzmann transport, 5 runs (12 atoms, 16 bands): from 3 s (56 irreducible k-points) to 27 s (2,472 irreducible k-points) on 4 vCPUs (Intel Xeon), summing to 43 s.", "BoltzTraP2, band interpolation and Boltzmann transport (12 atoms, 16 bands, 7,280 irreducible k-points): 3.1 min on 32 vCPUs (AMD EPYC).", "Together these used 18 vCPU-hours."]}}